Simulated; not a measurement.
{"formula": "CrMn6B2", "space_group": "Immm", "property": "a calculation that gave no result", "of": {"calculation": "magnetocrystalline anisotropy", "settings": {"functional": "r2SCAN", "self-consistent": false}}, "method": {"name": "magnetocrystalline anisotropy, for the crystal as relaxed in r²SCAN", "program": "dft"}, "notes": ["The remaining notes are on the crystal's structure and ground state.", "r²SCAN puts the magnetic metals Cr, Fe and Co too low in energy beside many of their compounds, so one that has been made can seem unstable, most of all where that element is among its competing phases.", "r²SCAN can give a metal moments that are too large, or that the real one lacks, and can choose the wrong order.", "r²SCAN's large moments on Mn made several metals' volumes over 5% too large in our tests."], "structure": {"cell": {"a": 7.154, "b": 7.229, "c": 8.034}, "sites": [["Cr", "2a", 0, 0, 0], ["Cr", "2c", 0.5, 0.5, 0], ["Mn", "8l", 0, 0.2008, 0.2451], ["Mn", "8m", 0.3093, 0, 0.3249], ["Mn", "8n", 0.2878, 0.1886, 0], ["B", "4g", 0, 0.3306, 0], ["B", "4j", 0.5, 0, 0.1125]], "relaxed_in": "r²SCAN", "starting_structure": "a calculated one from the Alexandria database"}, "ground_state": {"method": "r²SCAN", "program": "dft", "energy_above_hull_meV_per_atom": 105, "magnetic_order": "ferrimagnetic"}, "notes_on_the_results": {"notes": ["The anisotropy is not settled, since the spins' response to spin–orbit coupling comes out unstable. An unstable response may be the method's fault, or the calculated collinear order may be no minimum."]}, "run_times": {"this_calculation": ["r²SCAN single point with force-theorem magnetic anisotropy, stopped by an error, 3 runs (18 atoms, 192 k-points, spin-polarised): 77 s to 4.8 min each on 16 vCPUs (Intel Xeon), summing to 8.1 min."]}}